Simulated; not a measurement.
{"formula": "ScRu2B3", "space_group": "Cmcm", "property": "magnetic moments under pressure", "method": {"name": "r²SCAN, from cells of slightly less and more volume with the shape and atoms relaxed, at 0 K", "program": "dft", "known_error": "In our tests of r²SCAN on three strongly magnetic metals, the net moment's fall with pressure was within 12% of the measured one in two of them, but three times too small in YFe₂, and in 29 crystals whose d ln m/d ln V was 1 or more, another meta-GGA found no magnetic order in half, and typically differed by a factor of two in the rest."}, "caution": "The crystal's structure or ground state is in some doubt; see the notes after the results.", "structure": {"cell": {"a": 3.011, "b": 15.366, "c": 5.462}, "sites": [["Sc", "4c", 0, 0.3738, 0.25], ["Ru", "4a", 0, 0, 0], ["Ru", "4c", 0, 0.162, 0.25], ["B", "4c", 0, 0.5501, 0.25], ["B", "8f", 0, 0.2441, 0.593]], "relaxed_in": "r²SCAN", "starting_structure": "a calculated one from the Open Quantum Materials Database"}, "values": {"log_moment_slope_with_log_volume": null, "hydrostatic_bulk_modulus_GPa": 256}, "ground_state": {"method": "r²SCAN", "program": "dft", "energy_above_hull_meV_per_atom": 13, "magnetic_order": "ferromagnetic", "kind_of_order_is_decided_in_this_method": false}, "notes_on_the_results": {"notes": ["With 2% less and more volume (steps of 0.02 in ln V), and the shape and atoms relaxed, in the same magnetic order, the pressure changes by +5.33 and −4.90 GPa, which is a bulk modulus of 256 GPa. Each 1% of volume changes a by 0.31%, b by 0.38% and c by 0.30%.", "The moments are too weak for a slope, at 0.017 μB per atom. From the squeezed cell to the stretched one, the integral of the spin density's size is 0.015, 0.017 and 0.019 μB per atom.", "The remaining notes are on the crystal's structure and ground state.", "The magnetic order is undecided, since the lowest states are too close to rank with confidence. DFT often gives a metal weak moments that the real one lacks, so this one's may not be real."]}, "run_times": {"this_property": ["r²SCAN relaxation in a fixed cell, 9 runs (12 atoms, 864 k-points, spin-polarised): from 40 s (4 steps) to 93 s (5 steps) on 16 vCPUs (Intel Xeon), summing to 8.0 min."]}}